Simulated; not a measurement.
{"formula": "Ag7AsS6", "space_group": "P2_13", "property": "the band gap in LAK, TASK, mTASK or HLE17, semilocal stand-ins for a hybrid", "method": {"name": "a meta-GGA made for gaps, starting from the crystal as relaxed in r²SCAN", "program": "VASP 6.6.1", "settings": {"functional": "LAK"}, "run_in": "LAK", "in_general": "Each meta-GGA is self-consistent on the ground state's structure and magnetic order, without spin–orbit coupling. Against measured gaps, our mean signed errors for s–p semiconductors and for insulators over 4.5 eV were: TASK +0.1 and −0.5 eV, mTASK +0.4 and +0.5, LAK −0.2 and −2.4, HLE17 −0.3 and −1.7, and r²SCAN −0.6 and −2.5. All were low for oxides with empty d shells, and TASK averaged −0.7 in oxides and fluorides. VASP gives the levels, and our own scripts find the band edges. Any check in GPAW calls Libxc through a wrapper of our own for LAK and HLE17, and makes some of its PAW files afresh."}, "values": {"band_gap_in_LAK_in_eV": 1.03, "excess_of_the_least_direct_gap_over_the_band_gap_in_LAK_in_eV": 0}, "structure": {"cell": {"a": 10.51}, "sites": [["Ag", "4a", 0.349, 0.349, 0.349], ["Ag", "12b", 0.0126, 0.2792, 0.0097], ["Ag", "12b", 0.0742, 0.8998, 0.7353], ["As", "4a", 0.7482, 0.7482, 0.7482], ["S", "4a", 0.217, 0.217, 0.217], ["S", "4a", 0.4819, 0.4819, 0.4819], ["S", "4a", 0.8691, 0.8691, 0.8691], ["S", "12b", 0.1294, 0.1219, 0.8631]], "relaxed_in": "r²SCAN", "starting_structure": "a measured one from the Crystallography Open Database"}, "notes_on_the_results": {"notes": ["Band gap in LAK, by VASP, on the structure that r²SCAN gave: 1.03 eV, direct, at Γ.", "Band gap in r²SCAN itself, by our DFT code in the ground state: 0.83 eV, direct, at Γ."]}, "run_times": {"this_calculation": ["VASP, LAK ground state and band-edge search (56 atoms, 3×3×3 k-mesh): 2.0 h on 16 vCPUs (AMD EPYC)."]}}